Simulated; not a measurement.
{"formula": "Ag4SeS", "space_group": "P4mm", "property": "band gap under pressure", "method": {"name": "r²SCAN, from cells of slightly less and more volume with the shape and atoms relaxed, at 0 K", "program": "dft", "known_error": "In our tests of r²SCAN on nine mostly stiff crystals without moments, the gap's dE/d ln V was on average 1.0 eV from the measured one and its dE/dP 7 meV per GPa, though a soft crystal's error per GPa can be many times that."}, "notes": ["The remaining notes are on the crystal's structure and ground state.", "r²SCAN puts Cu's and Ag's filled d levels too high, so such a compound's gap is typically 0.6 to 1.1 eV too narrow, and can close."], "structure": {"cell": {"a": 5.831, "c": 4.154}, "sites": [["Ag", "4d", 0.2517, 0.2517, 0], ["Se", "1a", 0, 0, 0.3566], ["S", "1b", 0.5, 0.5, 0.678]], "relaxed_in": "r²SCAN", "starting_structure": "a calculated one from the Open Quantum Materials Database"}, "values": {"gap_slope_with_pressure_meV_per_GPa": null, "gap_slope_with_log_volume_eV": 5.83, "least_direct_gap_slope_with_log_volume_eV": 1.93, "hydrostatic_bulk_modulus_GPa": null}, "ground_state": {"method": "r²SCAN", "program": "dft", "energy_above_hull_meV_per_atom": 16, "band_gap_eV": 0.79, "magnetic_order": "none"}, "notes_on_the_results": {"notes": ["With 2% less and more volume (steps of 0.02 in ln V), and the shape and atoms relaxed, the pressure changes by +0.49 and −0.40 GPa, which is a bulk modulus of 22.3 GPa. Each 1% of volume changes a by 0.15% and c by 0.70%. Since layers, chains and molecules are too easily squeezed without dispersion forces, that modulus can't be trusted, and nor can a slope per GPa, so neither counts as a result.", "The r²SCAN gap changes by −120 meV when squeezed and by +113 meV when stretched, so dE/d ln V is 5.83 eV and dE/dP is −261.7 meV per GPa.", "The least direct gap changes by −40 meV when squeezed and by +37 meV when stretched, so its dE/d ln V is 1.93 eV and its dE/dP is −86.7 meV per GPa.", "The remaining notes are on the crystal's structure and ground state.", "The crystal's relaxation began in space group P1 with 6 atoms in the primitive cell, and ended within 0.03 Å of the higher symmetry of space group P4mm."]}, "run_times": {"this_property": ["r²SCAN relaxation in a fixed cell, 9 runs (6 atoms, 270 k-points): from 14 s (1 step) to 31 s (3 steps) on 16 vCPUs, summing to 3.2 min.", "r²SCAN single point with band energies, 3 runs (6 atoms, 160 k-points, bands at 69 k-points): 23 to 31 s each on 4 vCPUs (AMD EPYC), summing to 80 s.", "Together these used 57 vCPU-minutes."]}}